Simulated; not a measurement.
{"property": "XPS core-level shifts at a defect", "host": "α-Al₂O₃", "formula": "Al2O3", "space_group": "R-3c", "defect": "Ge on a site of Al", "symbol": "Ge_Al(-1)", "charge": -1, "series": ["Core-level shifts of Ge in α-Al₂O₃", "Core-level shifts of the host's atoms around a guest on a site of Al in α-Al₂O₃"], "method": "Every value is calculated by DFT, and not measured, in the plane-wave PAW program VASP 6.6.1. The cell has 190 sites, on a lattice from r²SCAN in our DFT code, with one mean-value k-point, a cutoff of 410 eV, a finer grid for the density than usual and the PAW files Al_GW, Ge_d_GW and O. The start is the lowest state of this charge in an earlier search of many sites, shapes and spins, in r²SCAN and HSE06. Its relaxation is in the meta-GGA r²SCAN, as a closed shell. That state's bonds, charges and core levels are used to choose at most three atoms, within 5.5 Å of the defect. On that structure, r²SCAN, the screened hybrid HSE06 and the GGA PBEsol give each one's binding energy as the difference of two total energies (ΔSCF), without and with a whole core hole. Its electron leaves the cell, the valence electrons relax, and the atoms and the other core electrons are held. The hole has no spin, and there is no spin–orbit coupling. Such an energy holds a constant of the PAW file, so only its shift is given, from a reference in the same supercell. Our own code aligns each cell with the perfect one by its far atoms' core levels, and takes out the potential of a charged defect's images, as Kumagai and Oba's point charges (Phys. Rev. B 89, 195205) in the crystal's calculated static permittivity. Bader charges are from critic2, with the smooth valence density summed in the whole density's basins, so they can differ from all-electron ones. The warm-ups start from neutral atoms' density, which in a charged cell draws a harmless warning from VASP's mixer (BRMIX).", "definitions": "A positive shift is to a higher binding energy. It's that between two peaks of one sample, with one Fermi level, in the limit of few defects. A defect that moves the Fermi level also moves all the peaks together, which isn't counted. A charged defect's own potential is counted, with no screening by free carriers or by a nearby defect of the other sign. The initial-state part is from the Kohn–Sham core level in the ground state, and the screening part is the rest, which is negative where the electrons screen the hole better than at the reference. The final state is the one that an SCF with a closed shell reached, and there are no satellites, widths or intensities. Few atoms lie beside a dilute defect, so a shift doesn't show that its peak could be seen. A small v is a vacancy.", "lab_check": "This method missed its lab check, whose mark was a mean miss of 25%. On 36 shifts of a host's atom with one or two known bonds changed, r²SCAN's mean miss was 0.63 eV, or 56% of the measured shifts' mean size (59% in HSE06 and 52% in PBEsol). Of the 34 that were measured at 0.3 eV or more, it gave 33 the right sign and 1 almost no shift, but it gave the smaller shift of Si–H in silicon the wrong sign. All are lines of O, C, Si, Ge or As, so no metal's line was checked, and none was measured at a lone defect in a bulk crystal. They are of the same bond at a surface, at an interface or in a film, where its strain, screening and charge differ. Our shift was too large in 13 of the 14 where our defect was charged (mostly O–H), and too small in 15 of the 22 where it was neutral. On 6 shifts between two forms of a guest, mostly in heavily doped or implanted samples, r²SCAN's mean miss was 2.55 eV (89%), with every sign right. Most of that miss is from two shifts in SiO₂ between forms of opposite charge, which it made about 2.5 times too large.", "known_error": "In our tests in r²SCAN, a cell about twice as large moved 35 shifts at 16 charged defects by a mean 0.02 eV (1.5% of their mean size) and at most 0.08, and 12 shifts at 6 neutral ones by a mean 0.04 eV (6%) and at most 0.15, at a deep defect in silicon. A cutoff of 600 eV with harder PAW files for the light elements moved 20 shifts by a mean 0.01 eV (0.7%). Like atoms' core levels in the perfect cells differ by up to 0.04 eV, and mostly by under 0.01, so a shift of under 0.1 eV means little. Searching 61 defects again, with three times the random moves, found a lower state at 7 of their 183 stable charges (4%).", "notes": ["In our tests on a few gas molecules, the frozen core of this PAW file for Al put two Al 2p shifts a mean 0.15 eV (12%) off all-electron ΔSCF's in PySCF."], "lines": [{"line": "Ge 2p", "atom": "Ge1", "which": "the defect's own Ge", "neighbours_in_r²SCAN": "6 O at 2.07 to 2.30 Å", "Bader_charge_in_r²SCAN_e": 1.36, "against": "the line of Ge_Al(+1) in the same crystal", "shift_eV": {"r²SCAN": -3.07, "HSE06": -3.0, "PBEsol": -2.89}, "agreement_between_methods": "The three methods agree on the sign. They span 0.18 eV, or 6% of their mean size.", "parts_in_r²SCAN_eV": {"initial_state": -2.97, "screening": -0.1}, "alignment_and_images_included_in_r²SCAN_eV": -0.67, "reference_sites_in_r²SCAN": [{"neighbours": "6 O at 1.85 to 1.96 Å", "Bader_charge_e": 2.52}]}, {"line": "O 1s", "atom": "O4", "which": "the O whose bonds the defect changes most, or one of several such, which is on or near a site of its own, 2.1 Å from the nearest part of the defect", "neighbours_in_r²SCAN": "3 Al at 1.79 to 1.90 Å and 1 Ge at 2.08 Å", "Bader_charge_in_r²SCAN_e": -1.61, "against": "the line of O in the perfect crystal", "shift_eV": {"r²SCAN": -1.34, "HSE06": -1.32, "PBEsol": -1.25}, "agreement_between_methods": "The three methods agree on the sign. They span 0.09 eV, or 7% of their mean size.", "parts_in_r²SCAN_eV": {"initial_state": -0.95, "screening": -0.39}, "alignment_and_images_included_in_r²SCAN_eV": -0.32, "reference_sites_in_r²SCAN": [{"neighbours": "4 Al at 1.86 to 1.97 Å", "Bader_charge_e": -1.68}]}, {"line": "Al 2p", "atom": "Al8", "which": "of the Al at and around the defect, the one with the largest initial-state shift, which is on or near a site of its own, 2.8 Å from the nearest part of the defect", "neighbours_in_r²SCAN": "6 O at 1.90 to 1.93 Å", "Bader_charge_in_r²SCAN_e": 2.53, "against": "the line of Al in the perfect crystal", "shift_eV": {"r²SCAN": -0.59, "HSE06": -0.59, "PBEsol": -0.58}, "agreement_between_methods": "The three methods agree on the sign. They span 0.01 eV, or 2% of their mean size.", "parts_in_r²SCAN_eV": {"initial_state": -0.55, "screening": -0.04}, "alignment_and_images_included_in_r²SCAN_eV": -0.32, "reference_sites_in_r²SCAN": [{"neighbours": "6 O at 1.86 to 1.97 Å", "Bader_charge_e": 2.52}]}], "structure_in_r²SCAN": {"shape": "One Ge lies on a 6-fold site of Al, with 6 O at 2.07 to 2.30 Å.", "largest_force_eV_per_Å": 0.02, "triplet_above_the_closed_shell_at_this_structure_and_k_point_eV": 3.22, "nearest_and_most_shifted_atoms": {"columns": "atom, x, y and z (Å from the defect's middle), Bader charge (e), and initial-state shift (eV; Al 2p, Ge 2p and O 1s) from its own site in the perfect crystal, or for one of the defect's own atoms from its reference", "rows": ["Ge1 0.000 0.000 0.000 +1.36 -2.97", "O2 1.098 -1.653 0.601 -1.61 -0.94", "O3 -1.984 -0.124 0.602 -1.61 -0.95", "O4 0.885 1.781 0.601 -1.61 -0.95", "O5 -0.810 -1.315 -1.695 -1.63 -0.78", "O6 1.544 -0.041 -1.695 -1.63 -0.78", "O7 -0.736 1.361 -1.697 -1.63 -0.79", "Al8 -0.001 0.001 -2.847 +2.53 -0.55", "Al9 2.387 -1.388 -0.773 +2.52 -0.44", "Al10 -2.397 -1.371 -0.773 +2.52 -0.44", "Al11 0.009 2.762 -0.773 +2.52 -0.44", "Al12 -0.005 -2.801 1.424 +2.52 -0.44", "Al13 2.428 1.400 1.424 +2.52 -0.45", "Al14 -2.425 1.405 1.424 +2.52 -0.44", "O15 -1.654 -2.635 0.563 -1.68 -0.31", "O16 3.109 -0.112 0.564 -1.68 -0.32", "O17 -3.931 -1.437 0.553 -1.68 -0.62", "O18 0.719 4.124 0.553 -1.68 -0.63"]}, "references": {"Ge_Al(+1)": "One Ge lies on a 6-fold site of Al, with 6 O at 1.85 to 1.96 Å."}, "primitive_cell_Å": ["-4.7596 0.0000 0.0000", "2.3798 -4.1219 0.0000", "-2.3798 1.3740 4.3321"], "supercell_matrix": [[-2, -3, -1], [0, 2, -1], [3, 0, -1]], "nearest_image_Å": 12.7}, "run_times": ["r²SCAN relaxation in VASP, with core levels and a triplet's single point, 2 runs (190 atoms): 434 to 1,007 s each on 16 vCPUs (AMD EPYC).", "r²SCAN relaxation of the perfect cell in VASP, with core levels (190 atoms): 185 s on 16 vCPUs (Intel Xeon).", "r²SCAN single point in VASP, and its Bader charges in critic2, 3 runs (190 atoms): 328 to 443 s each on 16 vCPUs (AMD EPYC, Intel Xeon).", "r²SCAN single points without a core hole and with each, in VASP, from a semilocal warm-up, 4 runs (190 atoms): 386 to 891 s each on 16 vCPUs (AMD EPYC).", "HSE06 single point without a core hole, in VASP, from a semilocal warm-up, 3 runs (190 atoms): 898 to 1,268 s each on 16 vCPUs (AMD EPYC).", "HSE06 single point with a core hole, in VASP, from a semilocal warm-up, 6 runs (190 atoms): 964 to 1,263 s each on 16 vCPUs (AMD EPYC, Intel Xeon).", "PBEsol single points without a core hole and with each, in VASP, from a semilocal warm-up, 4 runs (190 atoms): 163 to 413 s each on 16 vCPUs (AMD EPYC).", "PBEsol single point without a core hole, in VASP, from a semilocal warm-up (190 atoms): 137 s on 16 vCPUs (AMD EPYC)."]}